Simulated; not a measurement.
{"formula": "Y0.5Bi0.5F3", "space_group": "Pnma", "property": "random alloy", "of": {"alloy": "Y1-xBixF3", "x": 0.5}, "method": {"name": "r²SCAN on a special quasirandom cell of 128 atoms, at 0 K and without the entropy of mixing; the gap is HSE06's without spin–orbit coupling, self-consistent on one k-point, plus what a dense mesh adds in the end members, and with degenerate band edges averaged", "program": "The DFT code, and icet 4.0 for the arrangement", "known_error": "In our tests on 56 compounds of Tl, Pb or Bi, HSE06 without spin–orbit coupling missed the measured gap by 0.5 eV on average, and was usually too wide."}, "notes": ["The distances are means over each shared site's 9 nearest atoms.", "The formation energy is relative to rhombohedral Bi, hcp Y (ferromagnetic in r²SCAN, unlike the real metal; the moments lower that metal by about 40 meV per Y atom) and F₂ molecules.", "Coordinates of k are in the reciprocal axes of the conventional cell."], "structure": {"cell": {"a": 6.532, "b": 7.012, "c": 4.436}, "sites": [[{"Y": 0.5, "Bi": 0.5}, "4c", 0.1321, 0.25, 0.0592], ["F", "4c", 0.4786, 0.25, 0.9141], ["F", "8d", 0.1648, 0.5643, 0.8828]], "relaxed_in": "r²SCAN", "starting_structure": "one between the relaxed YF3 and BiF3, both begun in the structure of YF3, which is a measured one from the Crystallography Open Database"}, "values": {"band_gap_eV": 6.83, "band_gap_with_spin_orbit_eV": null, "gap_type": null, "bowing_at_this_x_eV": null, "end_members_gaps_in_this_structure_eV": {"YF3": 10.26, "BiF3": 6.65}, "mixing_energy_meV_per_atom": 6.8, "interaction_parameter_eV_per_shared_site": 0.109, "formation_energy_eV_per_atom": -3.542, "density_g_per_cm3": 6.73, "volume_Å3_per_atom": 12.7, "volume_above_vegards_law_percent": -0.1, "mean_nearest_neighbour_distances_Å": {"Y–F": 2.34, "Bi–F": 2.4}}, "ground_state": {"method": "r²SCAN", "program": "dft", "energy_above_hull_meV_per_atom": 7}, "notes_on_the_results": {"notes": ["The valence top has only 15% of its weight near k = (0.24, 0.28, 0.27) and the conduction bottom has only 33% of its weight near k = (0.25, 0.5, 0.49), unlike an end member's, so the gap counts as neither direct nor indirect. It may be narrower in a larger cell.", "The gap with spin–orbit coupling has no value, since the conduction bottom's levels lie 0.08 eV apart in this cell, and the coupling moves them differently. Taken as it stands, the coupling's change of −1.15 eV would give 5.68 eV.", "The bowing has no value, since a band edge is unlike the end members'. Taken as they stand, the gaps would give 7.12 eV.", "That figure is of the gap from near k = (0.24, 0.28, 0.27) to near k = (0.25, 0.5, 0.49), which is 10.58 eV in YF3 and 6.65 in BiF3.", "The structure is the supercell's average, in YF3's symmetry, and the atoms lie up to 0.13 Å from its sites. A learned potential took the relaxation's first steps, and DFT finished it."]}, "run_times": {"this_property": ["r²SCAN single point, 2 runs (16 atoms): 6 s (48 k-points, spin-polarised) and 17 s (192 k-points) on 4 vCPUs.", "r²SCAN relaxation (16 atoms, 48 k-points, 5 steps): 7 s on 4 vCPUs (AMD EPYC).", "r²SCAN single point with band energies (16 atoms, 48 k-points, bands at 87 k-points): 6 s on 16 vCPUs (AMD EPYC).", "r²SCAN single point with band energies, 2 runs (16 atoms, 48 k-points): 6 s (bands at 22 k-points) and 7 s (bands at 10 k-points) on 4 vCPUs.", "The learned potential PET-MAD, first guess at the structure, which DFT may not use (16 atoms): 20 s on 4 vCPUs (AMD EPYC).", "r²SCAN single point, 5 runs (16 atoms): from 7 s (64 k-points) to 24 s (200 k-points) on 4 vCPUs, summing to 74 s.", "r²SCAN relaxation, 3 runs (16 atoms): from 10 s (45 k-points, 2 steps) to 31 s (48 k-points, 11 steps) on 4 vCPUs (Intel Xeon), summing to 65 s.", "r²SCAN relaxation (128 atoms, 2×2×2 k-mesh, 7 steps): 75 s on 16 vCPUs (AMD EPYC).", "r²SCAN single point with band energies, 2 runs: 12 s (16 atoms, 48 k-points, bands at 86 k-points) and 2.5 min (128 atoms, 1 k-point, bands at 12 k-points) on 16 vCPUs (Intel Xeon).", "r²SCAN single point with band energies, 6 runs (16 atoms): from 4 s (8 k-points, bands at 5 k-points) to 19 s (48 k-points, bands at 40 k-points) on 4 vCPUs, summing to 70 s.", "The learned potential PET-MAD, relaxations of the shaken end members, with the choice of their supercell (128 atoms): 95 s on 4 vCPUs (AMD EPYC).", "HSE06 single point with band energies, 4 runs (16 atoms, bands at 5 k-points): from 19 s (8 k-points) to 31 s (45 k-points) on 16 vCPUs (Intel Xeon), summing to 1.7 min.", "icet and the learned potential PET-MAD, search for a special quasirandom structure, and its relaxation to start DFT from (128 atoms): 82 s on 4 vCPUs (Intel Xeon).", "r²SCAN+SOC single point with band energies, 2 runs (16 atoms, 8 k-points, bands at 5 k-points): 11 to 20 s each on 4 vCPUs.", "r²SCAN+SOC single point with band energies (128 atoms, 1 k-point, bands at 2 k-points): 2.2 min on 16 vCPUs (Intel Xeon).", "HSE06 single point with unfolded bands (128 atoms, 1 k-point, bands at 5 k-points): 57 min on 16 vCPUs (Intel Xeon).", "Together these used 18 vCPU-hours.", "Its runs, timed or not, include those on its pure end members."]}}